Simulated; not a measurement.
{"formula": "BaZnO2", "space_group": "Cmcm", "property": "surface energy and band edges", "of": {"face": "(1 3 0)", "termination": "Zn, with Ba at 0.53 Å beneath it as cut"}, "method": {"name": "r²SCAN on a slab, with HSE06 for the band edges that are marked so", "program": "dft", "known_error": "In our tests on ten faces, ionisation energies were on average 0.4 eV off in HSE06 and 0.8 in r²SCAN, and up to 1.1 and 1.7 too low (MgO), and seven faces' affinities 0.3 and 0.4 eV off on average, and up to 0.9 and 1.2; the surface energy is untested."}, "notes": ["The band edges are the crystal's own, and leave out the face's states in the gap.", "The cut breaks 12.7 Ba–O (2.75 to 2.79 Å) and 4.2 Zn–O (2.01 Å) bonds per nm², for the two new faces together.", "The slab is bare and stoichiometric. A learned potential (PET-OMat) chose its cut and starting positions, from which r²SCAN relaxed it, with its middle held. A reconstruction may have been missed.", "The remaining notes are on the crystal's structure and ground state.", "The gap in r²SCAN is typically 20 to 30% too narrow, by our tests."], "caution": "Some of these results are doubtful; see the notes after them.", "values": {"surface_energy_J_per_m2": 0.66, "ionisation_energy_eV": 3.73, "electron_affinity_eV": 0.9, "ionisation_energy_hse06_eV": 4.39, "electron_affinity_hse06_eV": 0.51, "gap_at_face_eV": 2.4, "filled_surface_states_above_valence_top_eV": 0.2, "empty_surface_states_below_conduction_bottom_eV": 0.22, "tensile_surface_stress_averaged_over_directions_N_per_m": 0.9, "outer_atoms_move_out_from_slab_middle_A": {"Zn": -0.44}}, "structure": {"cell": {"a": 3.478, "b": 11.986, "c": 5.945}, "sites": [["Ba", "4c", 0, 0.3728, 0.25], ["Zn", "4c", 0, 0.1073, 0.25], ["O", "4a", 0, 0, 0], ["O", "4c", 0, 0.691, 0.25]], "relaxed_in": "r²SCAN", "starting_structure": "a calculated one from the Alexandria database", "slab": {"atoms": 48, "thickness_A": 15.7, "surface_cell": {"a": 5.94, "b": 7.95, "gamma": 90.0}}}, "ground_state": {"method": "r²SCAN", "program": "dft", "energy_above_hull_meV_per_atom": 6, "magnetic_order": "none"}, "notes_on_the_results": {"notes": ["The lowest of the face's empty states lies only 1.13 eV under the vacuum level, and so may reach well outside the face.", "The remaining notes are on the crystal's structure and ground state.", "The crystal lies 6 meV per atom above another structure of this formula, a measured one (COD 1540010) in space group P3_121."]}, "run_times": {"this_property": ["The learned potential PET-OMat, first guess at the structure, which DFT may not use (8 atoms): 10 s on 4 vCPUs (AMD EPYC).", "The learned potential PET-OMat, screening and relaxations of candidate slabs, 3 runs (at most 128 atoms): from 48 s (1 face) to 6.1 min (14 faces) on 16 vCPUs (AMD EPYC), summing to 7.8 min.", "r²SCAN relaxation in a fixed cell, 6 runs (cell with vacuum): from 12 s (24 atoms, 15 k-points, 5 steps) to 30 s (72 atoms, 6 k-points, 7 steps) on 16 vCPUs (AMD EPYC), summing to 2.0 min.", "r²SCAN single point, 9 runs: from 7 s (8 atoms, 120 k-points) to 39 s (48 atoms, 6 k-points, cell with vacuum) on 4 vCPUs (AMD EPYC), summing to 3.4 min.", "r²SCAN single point, 3 runs (cell with vacuum): from 14 s (48 atoms, 12 k-points) to 25 s (72 atoms, 8 k-points) on 16 vCPUs (AMD EPYC), summing to 57 s.", "r²SCAN single point with band energies, 3 runs (cell with vacuum): from 34 s (32 atoms, 24 k-points, bands at 37 k-points) to 65 s (72 atoms, 8 k-points, bands at 18 k-points) on 16 vCPUs (AMD EPYC), summing to 2.6 min.", "r²SCAN single point with band energies, 2 runs (8 atoms, bands at 1 k-point): 7 s (80 k-points) and 7 s (72 k-points) on 4 vCPUs (AMD EPYC).", "HSE06 single point with band energies (8 atoms, 80 k-points, bands at 1 k-point): 13 s on 16 vCPUs (AMD EPYC).", "HSE06 single point, 3 runs (cell with vacuum): from 24 s (24 atoms, 12 k-points) to 1.9 min (48 atoms, 6 k-points) on 16 vCPUs (AMD EPYC), summing to 3.0 min.", "Together these used 4.7 vCPU-hours.", "These runs were for 3 cuts of its faces together."]}}